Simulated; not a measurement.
{"series": "exchange with a surface group, as the crystal changes (reaction: Zn(C₂H₅)₂(g) + H* → ZnC₂H₅* + C₂H₆(g); face: (001)-2×2; cover of the other sites: H; at a surface P atom)", "what_changes": "the crystal", "about": "These values are gathered from the members' own records, and the series may have further members that aren't given here. A pair of members is compared in the methods that have both. The methods disagree on it if two put it in opposite orders, each by more than any stated margin, and it's otherwise too close to tell if one is within that margin. Signs are counted likewise. A percentage is null where the mean size is within the margin. Agreement between methods doesn't show that they're right.", "quantities": [{"quantity": "the barrier from the lowest earlier minimum on the surface to the saddle, in eV", "methods_and_checks": ["Plane-wave PAW DFT on slabs in VASP 6.6.1, with no zero-point terms. A learned potential proposed the structures, r²SCAN+rVV10 converged them, and any other method is a single point on those. This sort of step hasn't been checked against measurements. Where 17 of our saddles' energies from the gas were set against experiments, mostly for small molecules on silicon and metals, r²SCAN+rVV10 was off by 0.38 eV on average (70% of their mean size), and too low in 16. On the same structures the error was 0.30 eV (55%) in rev-vdW-DF2, 0.28 eV (51%) in RPBE. These checks, and any counts of repeated searches, are from calculations in our DFT code, another code. On our DFT code's structures for 81 cases, VASP's barriers and energies differed from that code's by a mean 0.016 eV in r²SCAN+rVV10 (1.4% of their mean size), by 0.009 eV or less in HSE06-D3(BJ) and RPBE (under 1%), and by 0.031 eV in rev-vdW-DF2 (3%). In the 38 quickest of 64 cases that were repeated whole, r²SCAN+rVV10's values differed by a median 0.013 eV (1%). But three of those searches ended with another path or site, and had values up to fourfold, or 1.5 eV, apart. RPBE has no dispersion term, so can put a state that dispersion binds, as it does a large adsorbed molecule, far too high. The methods' agreement is therefore also counted without it."], "members": [{"member": "GaP", "r²SCAN+rVV10": 0.85, "HSE06-D3(BJ)": 0.9, "rev-vdW-DF2": 0.83, "RPBE": 0.71}, {"member": "In₀.₅Ga₀.₅P", "r²SCAN+rVV10": 0.73, "HSE06-D3(BJ)": 0.76, "rev-vdW-DF2": 0.75, "RPBE": 0.66}], "agreement": {"margin": 0.03, "all methods but RPBE": {"on_each_member's_sign": {"agree": 2, "disagree": 0}, "on_each_pair's_order": {"agree": 1, "disagree": 0}}, "all methods": {"on_each_member's_sign": {"agree": 2, "disagree": 0}, "on_each_pair's_order": {"agree": 1, "disagree": 0}}, "HSE06-D3(BJ) against r²SCAN+rVV10": {"on_each_member's_sign": {"agree": 2, "disagree": 0}, "on_each_pair's_order": {"agree": 1, "disagree": 0}, "mean_difference": 0.04, "mean_absolute_difference_as_percent_of_the_mean_size": 5.1, "mean_absolute_difference_in_changes_between_members_as_percent_of_their_mean_size": 16.7}, "rev-vdW-DF2 against r²SCAN+rVV10": {"on_each_member's_sign": {"agree": 2, "disagree": 0}, "on_each_pair's_order": {"agree": 1, "disagree": 0}, "mean_difference": 0.0, "mean_absolute_difference_as_percent_of_the_mean_size": 2.5, "mean_absolute_difference_in_changes_between_members_as_percent_of_their_mean_size": 33.3}, "RPBE against r²SCAN+rVV10": {"on_each_member's_sign": {"agree": 2, "disagree": 0}, "on_each_pair's_order": {"agree": 1, "disagree": 0}, "mean_difference": -0.105, "mean_absolute_difference_as_percent_of_the_mean_size": 13.3, "mean_absolute_difference_in_changes_between_members_as_percent_of_their_mean_size": 58.3}}}, {"quantity": "the largest rise on the whole way from the reactants to the products, any desorption included, in eV", "methods_and_checks": ["Plane-wave PAW DFT on slabs in VASP 6.6.1, with no zero-point terms. A learned potential proposed the structures, r²SCAN+rVV10 converged them, and any other method is a single point on those. This sort of step hasn't been checked against measurements. Where 17 of our saddles' energies from the gas were set against experiments, mostly for small molecules on silicon and metals, r²SCAN+rVV10 was off by 0.38 eV on average (70% of their mean size), and too low in 16. On the same structures the error was 0.30 eV (55%) in rev-vdW-DF2, 0.28 eV (51%) in RPBE. These checks, and any counts of repeated searches, are from calculations in our DFT code, another code. On our DFT code's structures for 81 cases, VASP's barriers and energies differed from that code's by a mean 0.016 eV in r²SCAN+rVV10 (1.4% of their mean size), by 0.009 eV or less in HSE06-D3(BJ) and RPBE (under 1%), and by 0.031 eV in rev-vdW-DF2 (3%). In the 38 quickest of 64 cases that were repeated whole, r²SCAN+rVV10's values differed by a median 0.013 eV (1%). But three of those searches ended with another path or site, and had values up to fourfold, or 1.5 eV, apart. RPBE has no dispersion term, so can put a state that dispersion binds, as it does a large adsorbed molecule, far too high. The methods' agreement is therefore also counted without it."], "members": [{"member": "GaP", "r²SCAN+rVV10": 0.85, "HSE06-D3(BJ)": 0.9, "rev-vdW-DF2": 0.83, "RPBE": 1.18}, {"member": "In₀.₅Ga₀.₅P", "r²SCAN+rVV10": 0.73, "HSE06-D3(BJ)": 0.76, "rev-vdW-DF2": 0.75, "RPBE": 1.05}], "agreement": {"margin": 0.03, "all methods but RPBE": {"on_each_member's_sign": {"agree": 2, "disagree": 0}, "on_each_pair's_order": {"agree": 1, "disagree": 0}}, "all methods": {"on_each_member's_sign": {"agree": 2, "disagree": 0}, "on_each_pair's_order": {"agree": 1, "disagree": 0}}, "HSE06-D3(BJ) against r²SCAN+rVV10": {"on_each_member's_sign": {"agree": 2, "disagree": 0}, "on_each_pair's_order": {"agree": 1, "disagree": 0}, "mean_difference": 0.04, "mean_absolute_difference_as_percent_of_the_mean_size": 5.1, "mean_absolute_difference_in_changes_between_members_as_percent_of_their_mean_size": 16.7}, "rev-vdW-DF2 against r²SCAN+rVV10": {"on_each_member's_sign": {"agree": 2, "disagree": 0}, "on_each_pair's_order": {"agree": 1, "disagree": 0}, "mean_difference": 0.0, "mean_absolute_difference_as_percent_of_the_mean_size": 2.5, "mean_absolute_difference_in_changes_between_members_as_percent_of_their_mean_size": 33.3}, "RPBE against r²SCAN+rVV10": {"on_each_member's_sign": {"agree": 2, "disagree": 0}, "on_each_pair's_order": {"agree": 1, "disagree": 0}, "mean_difference": 0.325, "mean_absolute_difference_as_percent_of_the_mean_size": 41.1, "mean_absolute_difference_in_changes_between_members_as_percent_of_their_mean_size": 8.3}}}, {"quantity": "the saddle's energy from the gas, in eV", "methods_and_checks": ["Plane-wave PAW DFT on slabs in VASP 6.6.1, with no zero-point terms. A learned potential proposed the structures, r²SCAN+rVV10 converged them, and any other method is a single point on those. This sort of step hasn't been checked against measurements. Where 17 of our saddles' energies from the gas were set against experiments, mostly for small molecules on silicon and metals, r²SCAN+rVV10 was off by 0.38 eV on average (70% of their mean size), and too low in 16. On the same structures the error was 0.30 eV (55%) in rev-vdW-DF2, 0.28 eV (51%) in RPBE. These checks, and any counts of repeated searches, are from calculations in our DFT code, another code. On our DFT code's structures for 81 cases, VASP's barriers and energies differed from that code's by a mean 0.016 eV in r²SCAN+rVV10 (1.4% of their mean size), by 0.009 eV or less in HSE06-D3(BJ) and RPBE (under 1%), and by 0.031 eV in rev-vdW-DF2 (3%). In the 38 quickest of 64 cases that were repeated whole, r²SCAN+rVV10's values differed by a median 0.013 eV (1%). But three of those searches ended with another path or site, and had values up to fourfold, or 1.5 eV, apart. RPBE has no dispersion term, so can put a state that dispersion binds, as it does a large adsorbed molecule, far too high. The methods' agreement is therefore also counted without it."], "members": [{"member": "GaP", "r²SCAN+rVV10": 0.14, "HSE06-D3(BJ)": 0.1, "rev-vdW-DF2": 0.27, "RPBE": 1.18}, {"member": "In₀.₅Ga₀.₅P", "r²SCAN+rVV10": -0.04, "HSE06-D3(BJ)": -0.13, "rev-vdW-DF2": 0.12, "RPBE": 1.05}], "agreement": {"margin": 0.03, "all methods but RPBE": {"on_each_member's_sign": {"agree": 1, "disagree": 1}, "on_each_pair's_order": {"agree": 1, "disagree": 0}}, "all methods": {"on_each_member's_sign": {"agree": 1, "disagree": 1}, "on_each_pair's_order": {"agree": 1, "disagree": 0}}, "HSE06-D3(BJ) against r²SCAN+rVV10": {"on_each_member's_sign": {"agree": 2, "disagree": 0}, "on_each_pair's_order": {"agree": 1, "disagree": 0}, "mean_difference": -0.065, "mean_absolute_difference_as_percent_of_the_mean_size": 72.2, "mean_absolute_difference_in_changes_between_members_as_percent_of_their_mean_size": 27.8}, "rev-vdW-DF2 against r²SCAN+rVV10": {"on_each_member's_sign": {"agree": 1, "disagree": 1}, "on_each_pair's_order": {"agree": 1, "disagree": 0}, "mean_difference": 0.145, "mean_absolute_difference_as_percent_of_the_mean_size": 161.1, "mean_absolute_difference_in_changes_between_members_as_percent_of_their_mean_size": 16.7}, "RPBE against r²SCAN+rVV10": {"on_each_member's_sign": {"agree": 1, "disagree": 1}, "on_each_pair's_order": {"agree": 1, "disagree": 0}, "mean_difference": 1.06, "mean_absolute_difference_as_percent_of_the_mean_size": 1183.3, "mean_absolute_difference_in_changes_between_members_as_percent_of_their_mean_size": 27.8}}}, {"quantity": "the adsorption energy, in eV", "methods_and_checks": ["Plane-wave PAW DFT on slabs in VASP 6.6.1, with no zero-point terms. A learned potential proposed the structures, r²SCAN+rVV10 converged them, and any other method is a single point on those. This sort of step hasn't been checked against measurements. Where 17 of our saddles' energies from the gas were set against experiments, mostly for small molecules on silicon and metals, r²SCAN+rVV10 was off by 0.38 eV on average (70% of their mean size), and too low in 16. On the same structures the error was 0.30 eV (55%) in rev-vdW-DF2, 0.28 eV (51%) in RPBE. These checks, and any counts of repeated searches, are from calculations in our DFT code, another code. On our DFT code's structures for 81 cases, VASP's barriers and energies differed from that code's by a mean 0.016 eV in r²SCAN+rVV10 (1.4% of their mean size), by 0.009 eV or less in HSE06-D3(BJ) and RPBE (under 1%), and by 0.031 eV in rev-vdW-DF2 (3%). In the 38 quickest of 64 cases that were repeated whole, r²SCAN+rVV10's values differed by a median 0.013 eV (1%). But three of those searches ended with another path or site, and had values up to fourfold, or 1.5 eV, apart. RPBE has no dispersion term, so can put a state that dispersion binds, as it does a large adsorbed molecule, far too high. The methods' agreement is therefore also counted without it."], "members": [{"member": "GaP", "r²SCAN+rVV10": -0.71, "HSE06-D3(BJ)": -0.81, "rev-vdW-DF2": -0.56, "RPBE": 0.47}, {"member": "In₀.₅Ga₀.₅P", "r²SCAN+rVV10": -0.77, "HSE06-D3(BJ)": -0.89, "rev-vdW-DF2": -0.63, "RPBE": 0.39}], "agreement": {"margin": 0.03, "all methods but RPBE": {"on_each_member's_sign": {"agree": 2, "disagree": 0}, "on_each_pair's_order": {"agree": 1, "disagree": 0}}, "all methods": {"on_each_member's_sign": {"agree": 0, "disagree": 2}, "on_each_pair's_order": {"agree": 1, "disagree": 0}}, "HSE06-D3(BJ) against r²SCAN+rVV10": {"on_each_member's_sign": {"agree": 2, "disagree": 0}, "on_each_pair's_order": {"agree": 1, "disagree": 0}, "mean_difference": -0.11, "mean_absolute_difference_as_percent_of_the_mean_size": 14.9, "mean_absolute_difference_in_changes_between_members_as_percent_of_their_mean_size": 33.3}, "rev-vdW-DF2 against r²SCAN+rVV10": {"on_each_member's_sign": {"agree": 2, "disagree": 0}, "on_each_pair's_order": {"agree": 1, "disagree": 0}, "mean_difference": 0.145, "mean_absolute_difference_as_percent_of_the_mean_size": 19.6, "mean_absolute_difference_in_changes_between_members_as_percent_of_their_mean_size": 16.7}, "RPBE against r²SCAN+rVV10": {"on_each_member's_sign": {"agree": 0, "disagree": 2}, "on_each_pair's_order": {"agree": 1, "disagree": 0}, "mean_difference": 1.17, "mean_absolute_difference_as_percent_of_the_mean_size": 158.1, "mean_absolute_difference_in_changes_between_members_as_percent_of_their_mean_size": 33.3}}}, {"quantity": "the reaction energy, in eV", "methods_and_checks": ["Plane-wave PAW DFT on slabs in VASP 6.6.1, with no zero-point terms. A learned potential proposed the structures, r²SCAN+rVV10 converged them, and any other method is a single point on those. This sort of step hasn't been checked against measurements. Where 17 of our saddles' energies from the gas were set against experiments, mostly for small molecules on silicon and metals, r²SCAN+rVV10 was off by 0.38 eV on average (70% of their mean size), and too low in 16. On the same structures the error was 0.30 eV (55%) in rev-vdW-DF2, 0.28 eV (51%) in RPBE. These checks, and any counts of repeated searches, are from calculations in our DFT code, another code. On our DFT code's structures for 81 cases, VASP's barriers and energies differed from that code's by a mean 0.016 eV in r²SCAN+rVV10 (1.4% of their mean size), by 0.009 eV or less in HSE06-D3(BJ) and RPBE (under 1%), and by 0.031 eV in rev-vdW-DF2 (3%). In the 38 quickest of 64 cases that were repeated whole, r²SCAN+rVV10's values differed by a median 0.013 eV (1%). But three of those searches ended with another path or site, and had values up to fourfold, or 1.5 eV, apart. RPBE has no dispersion term, so can put a state that dispersion binds, as it does a large adsorbed molecule, far too high. The methods' agreement is therefore also counted without it."], "members": [{"member": "GaP", "r²SCAN+rVV10": -1.32, "HSE06-D3(BJ)": -1.43, "rev-vdW-DF2": -1.24, "RPBE": -1.11}, {"member": "In₀.₅Ga₀.₅P", "r²SCAN+rVV10": -1.42, "HSE06-D3(BJ)": -1.54, "rev-vdW-DF2": -1.32, "RPBE": -1.0}], "agreement": {"margin": 0.03, "all methods but RPBE": {"on_each_member's_sign": {"agree": 2, "disagree": 0}, "on_each_pair's_order": {"agree": 1, "disagree": 0}}, "all methods": {"on_each_member's_sign": {"agree": 2, "disagree": 0}, "on_each_pair's_order": {"agree": 0, "disagree": 1}}, "HSE06-D3(BJ) against r²SCAN+rVV10": {"on_each_member's_sign": {"agree": 2, "disagree": 0}, "on_each_pair's_order": {"agree": 1, "disagree": 0}, "mean_difference": -0.115, "mean_absolute_difference_as_percent_of_the_mean_size": 8.4, "mean_absolute_difference_in_changes_between_members_as_percent_of_their_mean_size": 10.0}, "rev-vdW-DF2 against r²SCAN+rVV10": {"on_each_member's_sign": {"agree": 2, "disagree": 0}, "on_each_pair's_order": {"agree": 1, "disagree": 0}, "mean_difference": 0.09, "mean_absolute_difference_as_percent_of_the_mean_size": 6.6, "mean_absolute_difference_in_changes_between_members_as_percent_of_their_mean_size": 20.0}, "RPBE against r²SCAN+rVV10": {"on_each_member's_sign": {"agree": 2, "disagree": 0}, "on_each_pair's_order": {"agree": 0, "disagree": 1}, "mean_difference": 0.315, "mean_absolute_difference_as_percent_of_the_mean_size": 23.0, "mean_absolute_difference_in_changes_between_members_as_percent_of_their_mean_size": 210.0}}}]}